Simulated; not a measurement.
{"title": "The resistivity that dilute P adds to TiSi2", "method": "Plane-wave PAW DFT in our DFT code, at 570 eV with a Fermi–Dirac smearing of 0.1 eV. In a small cell of 96 sites, r²SCAN relaxed each defect from one or more shaken starts with no symmetry, and the lowest end was searched for lower electronic and magnetic states in each functional but LAK, which is run without spin, and only where r²SCAN finds no moment. A moment that gains under 0.01 eV is dropped. That form, and up to two within 0.2 eV of it, were then relaxed with their symmetry held in a large cell of 192 sites at the crystal's own lattice, which chose between them. The resistivity is that of a lone defect in the infinite metal, to all orders in the large cell's self-consistent potential (on 3×3×3 k-points), and is averaged over its equivalent sites and orientations. One at.% is one defect for each 100 of the crystal's atoms. Between the sites, a separate search in that small cell began from the host's own relaxed interstitials, with the guest in the place of a neighbouring host atom. Up to five of its lowest new ends were further starts, and were ranked in the large cell too. One is taken if it's lower by about 0.02 eV or more. Another start between the sites, which was ranked likewise, was the lowest form of a wider search of ours, in which learned potentials proposed forms and VASP relaxed them. At the Ti site, a separate search in that small cell began with the guest in holes beside the empty site, or in the place of an unlike neighbour that had moved onto it. A few of its lowest new ends were further starts, and were ranked in the large cell too. One is taken if it's lower by about 0.02 eV or more. At the Ti site, a lower form of another sort, with the guest well off that site or a host atom off its own, is given separately, as a pair. Its gain is from the final runs, while the energies of the next lowest ends are the relaxations', so the two can differ. PBEsol, RPBE and LAK take the same structure, scaled to their own volume of the crystal. It's the cold, dilute limit, with no phonons, clusters or Kondo effect, and with no spin–orbit coupling unless that is named.", "our tests": "In our r²SCAN tests on about ten symmetric defects in six good metals, a denser mesh or a smearing of 0.04 eV changed the resistivity by at most 2%, and a cell of half the size by at most 4% (or 5% for one very weak scatterer). On 28 impurities' places, about twice as many fresh starts of the same kinds found nothing lower by more than about 0.01 eV, but other kinds of start often did. The functionals' spread is no bound on the error. Every guest between the sites also had a separate search, which began with it in a host atom's place. That found a lower form for about one in twelve, all in compounds, and their records give that form or tell of it. About half of all the guests between the sites also had a wider search in VASP, which led to a form lower than ours for about 4% of them, so some of the rest probably have one too. Where H, B, C, N, O, F, P, S, Cl or Ar stands for a host atom, it was also searched from farther off that site. That found a lower form or pair at about one site in five, as their records say. Other guests had that search only in a few roomy hosts. About 600 of the searched sites also had a wider search in VASP, which led to a still lower form or pair at about 4% of them, so some of the rest probably have one too.", "lab check": "This method passed its lab check on elemental metals. The main method differed from the measured residual resistivities of 67 solutes and vacancies, in 12 elemental metals, by 30% on average, where our limit for passing is 35%. The 6 vacancies were off by a factor of 1.6 on average (5 too high), and the 12 solutes in cobalt by a factor of 1.6 on average (11 too low). The worst was a magnetic solute, too low by a factor of 4.9 in r²SCAN, but within a quarter in three other functionals. The main method differed from 6 less certain values, among them Ru's only two, by a factor of 2.3 on average. We found no measurement for Rh, Ir or a compound.", "host": {"formula": "TiSi2", "structure": "C54", "space group": "Fddd (70)", "a, b and c in r²SCAN, Å": [4.779, 8.229, 8.523]}, "defects": [{"defect": "P as an extra atom that has pushed Si off its site", "the added resistivity in the dilute limit, in µΩ·cm per at.%, as a mean over directions": {"r²SCAN": 11.5, "PBEsol": 11.0, "RPBE": 11.4, "LAK": 11.6}, "the methods' range, as % of their mean": 5, "that resistivity along each axis, in r²SCAN": {"a": 9.26, "b": 13.2, "c": 11.9}, "that resistivity from the small cell, in r²SCAN": {"relaxed": 11.9}, "the relaxed defect, in r²SCAN": {"nearest atoms' distances from it, Å (and those of their sites in the perfect crystal)": ["1 Ti at 2.50 (2.55)", "1 Ti at 2.50 (2.57)", "1 Si at 2.54 (2.50)", "1 Si at 2.54 (2.53)", "1 Si at 2.68 (2.64)", "1 Ti at 2.68 (2.70)", "1 Ti at 2.70 (2.74)", "1 Ti at 2.76 (2.82)", "1 Si at 2.87 (2.79)", "1 Si at 2.90 (2.83)"], "largest move of a host atom, Å": 3.25, "its distance from the nearest site, which is Si's, Å": 0.05, "host atoms that moved over 1 Å": ["Si by 3.25 Å, to 0.42 Å from the nearest site, which is Si's", "Si by 1.84 Å, to 1.23 Å from the nearest site, which is Si's", "Si by 1.21 Å, to 1.21 Å from the nearest site, which is its own"], "swelling of the crystal at a fixed number of sites, Å³, from the stress": 16.7, "Bader charge, e": -1.17, "host atoms' median Bader charges, e": {"Ti": 1.25, "Si": -0.62}}, "search": {"starts": 11, "of which ended in this form": 1, "next lowest ends, in r²SCAN": [{"eV higher, in the large cell": 0.16, "nearest atoms": {"Si": 3, "Ti": 4}, "shortest distance, Å": 2.2}, {"eV higher, in the large cell": 0.25, "nearest atoms": {"Si": 3, "Ti": 3}, "shortest distance, Å": 2.2}, {"eV higher, in the large cell": 0.32, "nearest atoms": {"Si": 4, "Ti": 3}, "shortest distance, Å": 2.22}]}, "doubts": ["Some of these results are doubtful; see the notes after them."], "notes_on_the_results": {"doubts": ["A host atom has moved 3.25 Å from its site, so the method is less reliable for it.", "The structure shown has only one of the two Si atoms that are off the sites. The other lies 4.89 Å from the guest, at -4.53 -1.04 1.49.", "In r²SCAN the pair of the guest and the pushed atom is hardly bound, if at all, as its energy is +0.02 eV against two separate defects, P on the Si site and an extra Si atom."]}}, {"defect": "P bound to a vacancy on the Ti site", "the added resistivity in the dilute limit, in µΩ·cm per at.%, as a mean over directions": {"r²SCAN": 30.3, "PBEsol": 30.4, "RPBE": 29.8, "LAK": 29.4}, "the methods' range, as % of their mean": 3, "that resistivity along each axis, in r²SCAN": {"a": 30.5, "b": 29.3, "c": 31.1}, "that resistivity from the small cell, in r²SCAN": {"relaxed": 29.8, "with the host's atoms left on their sites": 19.9}, "the relaxed defect, in r²SCAN": {"nearest atoms' distances from it, Å (and those of their sites in the perfect crystal)": ["2 Si at 2.21 (1.96)", "2 Ti at 2.72 (2.75)"], "largest move of a host atom, Å": 0.27, "distance from the site's middle, Å": 0.76, "swelling of the crystal at a fixed number of sites, Å³, from the stress": 7.7, "Bader charge, e": -1.4, "host atoms' median Bader charges, e": {"Ti": 1.25, "Si": -0.62}}, "search": {"starts": 2, "of which ended in this form": 1, "next lowest ends, in r²SCAN": [{"eV higher, in the large cell": 0.07, "nearest atoms": {"Si": 5, "Ti": 2}, "shortest distance, Å": 2.27}]}, "notes_on_the_results": {"doubts": ["In r²SCAN it's only metastable, since the same atoms are 0.42 eV lower as a pair: P on one of Si's sites, near Si on the Ti site."]}}, {"defect": "P on the Si site", "the added resistivity in the dilute limit, in µΩ·cm per at.%, as a mean over directions": {"r²SCAN": 1.62, "PBEsol": 1.55, "RPBE": 1.65, "LAK": 1.65}, "the methods' range, as % of their mean": 6, "that resistivity along each axis, in r²SCAN": {"a": 1.5, "b": 1.81, "c": 1.56}, "that resistivity from the small cell, in r²SCAN": {"relaxed": 1.63, "with the host's atoms left on their sites": 1.21}, "the relaxed defect, in r²SCAN": {"nearest atoms' distances from it, Å (and those of their sites in the perfect crystal)": ["2 Ti at 2.50 (2.56)", "2 Si at 2.54 (2.51)", "1 Si at 2.66 (2.64)", "2 Ti at 2.68 (2.72)", "1 Ti at 2.76 (2.81)", "2 Si at 2.88 (2.81)"], "largest move of a host atom, Å": 0.07, "swelling of the crystal at a fixed number of sites, Å³, from the stress": -1.6, "Bader charge, e": -1.16, "host atoms' median Bader charges, e": {"Ti": 1.25, "Si": -0.62}}, "search": {"starts": 2, "of which ended in this form": 2}}], "lower pairs": [{"defect": "P on one of Si's sites, near Si on the Ti site", "the added resistivity in the dilute limit, in µΩ·cm per at.%, as a mean over directions": {"r²SCAN": 25.7, "PBEsol": 26.1, "RPBE": 26.3, "LAK": 25.0}, "the methods' range, as % of their mean": 5, "its energy less that of P bound to a vacancy on the Ti site, which has the same atoms, eV": {"r²SCAN": -0.42, "PBEsol": -0.52, "RPBE": -0.31}, "that resistivity along each axis, in r²SCAN": {"a": 26.1, "b": 24.5, "c": 26.6}, "that resistivity from the small cell, in r²SCAN": {"relaxed": 25.3}, "the relaxed defect, in r²SCAN": {"nearest atoms' distances from it, Å (and those of their sites in the perfect crystal)": ["1 Si at 2.48 (2.49)", "1 Si at 2.49 (2.46)", "1 Si at 2.52 (2.50)", "1 Ti at 2.53 (2.58)", "1 Ti at 2.54 (2.63)", "2 Ti at 2.62 (2.65)", "1 Si at 2.95 (2.89)", "1 Si at 2.96 (2.89)"], "largest move of a host atom, Å": 3.23, "distance from the site's middle, Å": 2.96, "its distance from the nearest site, which is Si's, Å": 0.19, "host atoms that moved over 1 Å": ["Si by 3.23 Å, to 0.50 Å from the nearest site, which is Ti's"], "swelling of the crystal at a fixed number of sites, Å³, from the stress": 0.6, "Bader charge, e": -1.15, "host atoms' median Bader charges, e": {"Ti": 1.25, "Si": -0.62}}, "search": {"starts": 5, "of which ended in this form": 1, "next lowest ends, in r²SCAN": [{"eV higher, in the large cell": 0.02, "nearest atoms": {"Si": 6, "Ti": 4}, "shortest distance, Å": 2.47}, {"eV higher, in the large cell": 0.04, "nearest atoms": {"Ti": 4, "Si": 5}, "shortest distance, Å": 2.46}, {"eV higher, in the large cell": 0.41, "nearest atoms": {"Si": 2, "Ti": 2}, "shortest distance, Å": 2.21}]}, "doubts": ["Some of these results are doubtful; see the notes after them."], "notes_on_the_results": {"doubts": ["Another form lies within 0.04 eV, and may be the real one."]}}], "where it sits": {"about": "Each place's energy over the lowest one's, in eV, with any host atom that it replaces returned to the crystal. Vibrations are left out, and this doesn't say how much dissolves. Those of the lower pairs that have a displaced host atom are left out of all this, and can be the lowest near a bound. The energies depend on the host's chemical potentials, and are given at the two outer bounds, where one of its own point defects costs nothing. A compound that forms a second phase first can stop an eV or more short of either. A functional is left out if those defects lack it, or if in it they would form by themselves. A place that is lowest at both bounds is lowest at any composition, and otherwise these don't settle it.", "at the bound that is rich in Ti": {"as an extra atom that has pushed Si off its site": {"r²SCAN": 3.16, "PBEsol": 3.38, "RPBE": 3.12}, "bound to a vacancy on the Ti site": {"r²SCAN": 5.86, "PBEsol": 5.81, "RPBE": 5.32}, "on the Si site": {"r²SCAN": 0.0, "PBEsol": 0.0, "RPBE": 0.0}}, "at the bound that is rich in Si": {"as an extra atom that has pushed Si off its site": {"r²SCAN": 1.33, "PBEsol": 1.61, "RPBE": 1.44}, "bound to a vacancy on the Ti site": {"r²SCAN": 0.38, "PBEsol": 0.52, "RPBE": 0.28}, "on the Si site": {"r²SCAN": 0.0, "PBEsol": 0.0, "RPBE": 0.0}}, "halfway between those": {"as an extra atom that has pushed Si off its site": {"r²SCAN": 2.24, "PBEsol": 2.49, "RPBE": 2.28}, "bound to a vacancy on the Ti site": {"r²SCAN": 3.12, "PBEsol": 3.16, "RPBE": 2.8}, "on the Si site": {"r²SCAN": 0.0, "PBEsol": 0.0, "RPBE": 0.0}}}, "series": ["The resistivity of P between the sites in conductors for wiring", "The resistivity of foreign atoms between the sites of TiSi2", "The resistivity of P in place of an atom in conductors for wiring", "The resistivity of foreign atoms on the Ti site of TiSi2", "The resistivity of foreign atoms on the Si site of TiSi2", "The resistivity of P paired with a vacancy or a displaced atom in conductors for wiring"], "structures, in r²SCAN": {"crystal": {"primitive vectors, Å": [[2.3894, 4.1146, 0.0], [-2.3894, 4.1146, 0.0], [2.3894, 0.0, 4.2614]], "atoms, Å": ["Ti 1.1947 6.172 2.1307", "Ti 0 4.1146 0", "Si 1.1947 0.7206 2.1307", "Si 1.1947 3.394 2.1307", "Si 0 1.3367 0", "Si 0 6.8926 0"], "supercell, in primitive vectors": [[2, 0, 2], [-4, 2, 2], [2, -4, -2]]}, "P as an extra atom that has pushed Si off its site": {"place in the crystal, Å": [0.025, 9.528, 0.004], "nearest atoms, from there": ["P 0 0 0", "Ti 1.159 0.745 -2.084", "Ti -1.121 0.815 2.081", "Si -1.233 -0.576 -2.141", "Si 1.228 -0.57 2.146", "Ti 2.356 -1.282 -0.017", "Si 0.079 -2.68 -0.095", "Ti -2.367 -1.294 0.055", "Ti -0.018 2.761 0.001", "Si 2.435 1.513 -0.006", "Si -2.477 1.502 0.009", "Si 1.218 -2.036 -2.183", "Si -0.98 -2.342 2", "Si -1.231 2.103 -2.139", "Si 1.23 2.121 2.126", "Si -2.642 -1.026 2.733", "Ti -1.206 -3.359 -2.147", "Ti 1.223 -3.396 2.116", "Si 3.573 -0.578 -2.131", "Ti 3.573 0.755 2.131", "Ti -3.581 0.773 -2.174", "Si 1.166 3.529 -2.118", "Si -1.195 3.569 2.114", "Ti -0.041 -1.295 4.232", "Ti -0.022 -1.302 -4.262", "Si -0.023 1.474 -4.25", "Si 0.047 1.546 4.254"]}, "P bound to a vacancy on the Ti site": {"place in the crystal, Å": [1.195, 6.172, 2.131], "nearest atoms, from there": ["P 0 0 -0.76", "Si 1.116 0.635 2.064", "Si -1.116 -0.635 2.064", "Si 1.322 -0.886 -2.295", "Si -1.322 0.886 -2.295", "Si 2.458 1.422 0.007", "Si -2.458 -1.422 0.007", "Si 2.503 -1.422 0.08", "Si -2.503 1.422 0.08", "Si 0.01 2.919 0.036", "Si -0.01 -2.919 0.036", "Ti 1.171 2.032 -2.13", "Ti -1.171 -2.032 -2.13", "Ti 1.204 -2.094 2.161", "Ti -1.204 2.094 2.161", "Si 1.21 3.37 2.145", "Si -1.21 -3.37 2.145", "Si -1.196 3.416 -2.127", "Si 1.196 -3.416 -2.127", "Si -3.58 -0.72 -2.15", "Si 3.58 0.72 -2.15", "Si -3.604 0.704 2.165", "Si 3.604 -0.704 2.165", "Si -0.02 -1.321 4.257", "Si 0.02 1.321 4.257", "Si -0.016 -1.328 -4.313", "Si 0.016 1.328 -4.313"]}, "P on the Si site": {"place in the crystal, Å": [1.195, 0.721, 2.131], "nearest atoms, from there": ["P 0 0.036 0", "Ti -1.174 -0.707 2.079", "Ti 1.174 -0.707 -2.079", "Si -1.218 0.613 -2.152", "Si 1.218 0.613 2.152", "Si 0 2.696 0", "Ti 2.358 1.318 -0.001", "Ti -2.358 1.318 0.001", "Ti 0 -2.725 0", "Si 2.443 -1.48 0.004", "Si -2.443 -1.48 -0.004", "Si -1.212 -2.065 -2.142", "Si 1.212 -2.065 2.142", "Si -1.203 2.095 2.143", "Si 1.203 2.095 -2.143", "Ti -1.193 3.39 -2.129", "Ti 1.193 3.39 2.129", "Si -3.581 0.621 2.122", "Si 3.581 0.621 -2.122", "Ti 3.584 -0.716 2.136", "Ti -3.584 -0.716 -2.136", "Si -1.188 -3.495 2.123", "Si 1.188 -3.495 -2.123", "Ti 0 1.336 4.258", "Ti 0 1.336 -4.258", "Si -0.004 -1.443 4.251", "Si 0.004 -1.443 -4.251"]}, "P on one of Si's sites, near Si on the Ti site": {"place of the site that lost its atom, Å": [1.195, 6.172, 2.131], "nearest atoms, from there": ["Si 0.015 -0.442 0.23", "Si 1.149 -0.632 -2.082", "Si -1.146 0.733 -2.14", "Si 1.207 0.755 2.129", "Si -1.261 -0.827 2.222", "Si -2.479 1.362 0.005", "Si 2.498 1.378 -0.062", "Si 2.493 -1.417 0.05", "Si -2.507 -1.42 -0.024", "P 0.002 2.961 -0.028", "Si -0.003 -3.002 0.016", "Ti -1.149 2.059 2.052", "Ti -1.175 -2.046 -2.087", "Ti 1.171 -2.072 2.125", "Ti 1.171 2.118 -2.113", "Si 1.204 -3.36 -2.136", "Si 1.217 3.382 2.14", "Si -1.22 3.388 -2.156", "Si -1.217 -3.429 2.157", "Si -3.589 -0.707 -2.153", "Si -3.59 0.712 2.151", "Si 3.603 -0.726 2.161", "Si 3.611 0.727 -2.164", "Si 0.004 -1.31 -4.25", "Si -0.006 1.308 4.253", "Si -0.002 1.324 -4.276", "Si 0.01 -1.329 4.29", "Ti -2.353 4.112 -0.004", "Ti 2.353 4.115 -0.009", "Si -0.002 5.445 -0.004", "Si -1.203 4.881 2.145", "Si 1.201 4.901 -2.156"]}}, "run_times": ["r²SCAN relaxation of the perfect crystal in our DFT code (6 atoms): 26 s on 8 vCPUs (AMD EPYC).", "r²SCAN relaxations from several starts, without symmetry, in our DFT code, 9 runs (96 to 97 atoms): 373 to 3,003 s each on 16 vCPUs (AMD EPYC, Intel Xeon, Intel Xeon 6975P-C).", "r²SCAN relaxation in our DFT code, 11 runs (192 to 193 atoms): 352 to 1,345 s each on 16 vCPUs (AMD EPYC, AMD EPYC 9755, Intel Xeon).", "r²SCAN search for lower electronic states in our DFT code, 4 runs (96 to 97 atoms): 405 to 826 s each on 16 vCPUs (AMD EPYC, AMD EPYC 9755).", "PBEsol stresses of the perfect crystal, for its volume, in our DFT code (6 atoms): 46 s on 8 vCPUs (AMD EPYC).", "PBEsol search for lower electronic states in our DFT code, 4 runs (96 to 97 atoms): 210 to 424 s each on 16 vCPUs (AMD EPYC, AMD EPYC 9755).", "RPBE stresses of the perfect crystal, for its volume, in our DFT code (6 atoms): 32 s on 8 vCPUs (AMD EPYC).", "RPBE search for lower electronic states in our DFT code, 4 runs (96 to 97 atoms): 258 to 851 s each on 16 vCPUs (AMD EPYC, Intel Xeon).", "r²SCAN residual resistivity in our DFT code, 10 runs (96 to 193 atoms): 143 to 618 s each on 16 vCPUs (AMD EPYC, AMD EPYC 9755).", "PBEsol residual resistivity in our DFT code, 4 runs (192 to 193 atoms): 329 to 484 s each on 16 vCPUs (AMD EPYC, Intel Xeon).", "RPBE residual resistivity in our DFT code, 4 runs (192 to 193 atoms): 261 to 343 s each on 16 vCPUs (AMD EPYC).", "LAK stresses of the perfect crystal, for its volume, in our DFT code (6 atoms): 49 s on 8 vCPUs (AMD EPYC).", "LAK residual resistivity in our DFT code, 4 runs (192 to 193 atoms): 348 to 425 s each on 16 vCPUs (AMD EPYC).", "r²SCAN single point on the perfect supercell in our DFT code, 2 runs (96 to 192 atoms): 23 to 41 s each on 16 vCPUs (AMD EPYC).", "PBEsol single point on the perfect supercell in our DFT code (192 atoms): 27 s on 16 vCPUs (AMD EPYC).", "RPBE single point on the perfect supercell in our DFT code (192 atoms): 26 s on 16 vCPUs (AMD EPYC).", "r²SCAN stresses of the perfect crystal, for its volume, in our DFT code (6 atoms): 47 s on 8 vCPUs (AMD EPYC)."]}